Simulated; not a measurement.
{"formula": "Ba4Fe2WMoO12", "space_group": "C2", "property": "orbital make-up of the electronic states", "method": {"name": "r²SCAN+U (U = 2.5 eV on Fe, 3 eV on W and 2.7 eV on Mo), with Löwdin's projections of the states", "program": "our DFT code", "known_error": "In our tests on eleven compounds of Cr to Ni, VASP's U, which acts on other orbitals than our DFT code's, gave the d states 1 to 9 points more of the valence edge, in one made the lowest empty state another band's, and moved the d states' centre up by up to 0.4 eV and the anion's p down by up to 0.6 in the five where those were compared, while another choice of orbitals often changes a share by 10 to 60% of itself."}, "notes": ["Our DFT code projects the states on free atoms' orbitals, made orthogonal by Löwdin's method, and our own script averages over energy, so counts and shares are approximate.", "A shell's centre is the mean energy of the middle 80% of its filled states, over all its element's atoms, and its marks are the means around their 10% and 90% points. Its count includes its share of the bonds, so a formally empty shell has one too.", "What a shell has below the lowest energy that is counted, as in the 2s bands of N, O and F, is left out, so its count can be short.", "Energies are from the valence-band top, and states are counted down to −12 eV, or −17 for Ba 5p. A shell may have gaps between its marks, so its centre is a mean and needn't be a level. Weight in a distant band can pull a mark far out, and the centre too.", "The U lowers the filled states of the shell that it acts on and raises the empty ones, so these figures depend on its size.", "The shares of the highest filled and the lowest empty state are means over any states that are degenerate with them. Those within 0.3 eV can differ, since a flatter band nearby can outweigh that state.", "The rest of the states lies in shells that aren't named, such as most elements' outer s, or in no orbital, as between the atoms. Most metals' empty p shells aren't projected on, so their neighbours' counts and shares take in part of that weight.", "The empty d shell of Ba is projected on for the shares, and not for the counts.", "The d shell of Ba is wide enough to take in part of the neighbours' states, so its weight in the filled states can be too high.", "These states are calculated without spin–orbit coupling, which would split Ba 5p and W 5d.", "The remaining notes are on the crystal's structure and ground state.", "In our tests on oxides, the gap in r²SCAN with a U missed measured ones by 0.5 eV on average, and was about as often too wide as too narrow.", "r²SCAN+U can choose the wrong magnetic order, or give one to a crystal that really has none.", "With a U, an order of the d orbitals can distort a crystal far more than it really does."], "caution": "The crystal's structure or ground state is in some doubt; see the notes after the results.", "structure": {"cell": {"a": 10.036, "b": 5.736, "c": 10.038, "beta": 110.34}, "sites": [["Ba", "4c", 0.1253, 0, 0.3761], ["Ba", "4c", 0.1248, 0.4944, 0.874], ["Fe", "4c", 0.2499, 0.4974, 0.2505], ["W", "2a", 0, 0.9923, 0], ["Mo", "2b", 0, 0.5016, 0.5], ["O", "4c", 0.1164, 0.5069, 0.3829], ["O", "4c", 0.1167, 0.988, 0.8831], ["O", "4c", 0.1185, 0.2245, 0.1185], ["O", "4c", 0.1187, 0.2706, 0.6182], ["O", "4c", 0.1201, 0.747, 0.6195], ["O", "4c", 0.1199, 0.7485, 0.1195]], "relaxed_in": "r²SCAN+U (U = 2.5 eV on Fe, 3 eV on W and 2.7 eV on Mo)", "starting_structure": "a calculated one from the Alexandria database"}, "values": {"filled_shells": {"Ba 5p": {"electrons_per_atom": 5.9, "centre_eV": -11.84, "lower_mark_eV": -12.2, "upper_mark_eV": -10.5}, "Fe 3d": {"electrons_per_atom": 6.1, "centre_eV": -3.52, "lower_mark_eV": -6.0, "upper_mark_eV": -0.4}, "W 5d": {"electrons_per_atom": 3.0, "centre_eV": -5.42, "lower_mark_eV": -6.6, "upper_mark_eV": -4.2}, "Mo 4d": {"electrons_per_atom": 3.3, "centre_eV": -5.41, "lower_mark_eV": -6.6, "upper_mark_eV": -3.9}, "O 2p": {"electrons_per_atom": 5.1, "centre_eV": -3.51, "lower_mark_eV": -6.0, "upper_mark_eV": -1.8}}, "shares_within_0.3_eV_of_the_valence_band_top_percent": {"Fe 3d": 81, "O 2p": 13, "Mo 4d": 3, "W 5d": 2, "Ba 5d": 1, "the rest": 1}, "shares_within_0.3_eV_of_the_conduction_band_bottom_percent": {"Mo 4d": 56, "O 2p": 24, "Ba 5d": 7, "Fe 3d": 7, "W 5d": 2, "the rest": 4}, "shares_of_the_highest_filled_state_percent": {"Fe 3d": 82, "O 2p": 13, "Mo 4d": 2, "W 5d": 1, "Ba 5d": 1, "the rest": 1}, "shares_of_the_lowest_empty_state_percent": {"Mo 4d": 56, "O 2p": 18, "Ba 5d": 9, "Fe 3d": 7, "W 5d": 6, "the rest": 4}}, "ground_state": {"method": "r²SCAN+U", "program": "our DFT code", "energy_above_hull_meV_per_atom": 0, "magnetic_order": "antiferromagnetic"}, "notes_on_the_results": {"notes": ["The highest energy at which Ba 5p holds most of the states is −11.55 eV, and the next band begins 4.45 eV above that.", "The remaining notes are on the crystal's structure and ground state.", "The crystal's relaxation began in space group R-3m with 20 atoms in the primitive cell, and didn't keep that symmetry.", "The electrons with a U may settle in several states, and this is the lowest that a search found in this cell."]}, "run_times": {"this_property": ["Our DFT code, r²SCAN+U single point with density of states, 2 runs (40 atoms, 45 k-points, 360-point k-mesh for the density of states, spin-polarised): 11 min each on 16 vCPUs (AMD EPYC).", "Of these, the runs added for the analysis of the shells (methods run: r²SCAN+U) used 2.8 vCPU-hours.", "Of these, the runs added for the analysis of the band edges (methods run: r²SCAN+U) used 2.8 vCPU-hours.", "A calculation may also rest on runs that weren't added for it."]}}